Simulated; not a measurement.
{"property": "core-level binding energies and their shifts (XPS)", "surface": "bare In₀.₅Ga₀.₅As(110)", "species": "H2O (water), adsorbed whole. Its O is bonded to 1 Ga of the surface.", "structure_from": "r²SCAN+rVV10 in our DFT code relaxed it, after a search with a learned potential. It's the lowest structure found in which the adsorbate stays whole, and its reactions, which may lead lower, weren't searched for. In that functional it lies at -0.92 eV from the clean slab and the free adsorbate.", "series": ["Core levels after adsorption of the hydrides of C, N, O and F on bare In₀.₅Ga₀.₅As(110), changing the element", "Core levels after adsorption of water and the alcohols, ROH, on bare In₀.₅Ga₀.₅As(110), changing the group R", "Core levels after adsorption of OHx on bare In₀.₅Ga₀.₅As(110), changing the number of H", "Core levels after adsorption of oxidants on bare In₀.₅Ga₀.₅As(110), changing the oxidant", "Core levels after adsorption of H2O on the bare (110) faces of zinc-blende semiconductors, changing the compound"], "slab": "The slab was cut from the bulk crystal, with 5 atomic layers and a bare, relaxed back. The lowest 2 are held. Here its cell has 30 As, 15 In, 15 Ga, O and 2 H in all, on 1.46 nm², which makes 0.69 of the added species per nm². The alloy is modelled as ordered, with alternate cube planes of In and Ga, so that the two alternate along the face's chains.", "definition": "A binding energy is the energy that takes one electron out of that atom's core shell, with the other electrons relaxed and the nuclei held, as in the main line of an X-ray photoelectron spectrum (XPS). It counts from the clean face's vacuum level, with the substrate's own lines held where they are on the clean face, as spectra are aligned in practice. A measured spectrum counts from the sample's Fermi level, and so lies several eV lower, so it's the distances between the lines here, the substrate's included, that compare with one. A shift is this line less the other, so that a positive one is a higher binding energy. Its initial-state part is the change in the depth of the shell's Kohn–Sham level without a hole, and its final-state part is the rest, which is negative where the hole is better screened. Satellites, multiplets and vibrations are left out.", "method": "Plane-wave PAW DFT in VASP 6.6.1, in r²SCAN, HSE06 and PBEsol, all on that one structure, with a cutoff of 450 eV, real-space projectors, Gaussian smearing of 0.05 eV, a shifted 2×2 mesh, and the Coulomb kernel cut off across the vacuum. The PAW files are As_GW, In_d, Ga_d, O and H. Each energy is the difference of two self-consistent total energies, with and without the hole (ΔSCF). The hole is spherical and has no spin, and the rest of the core is frozen. The runs have no spin. The electron leaves the slab. Our own classical correction turns the thin slab, with a hole in every cell, into a thick solid with one hole. It treats the hole as a charge in a layered dielectric (after Komsa and Pasquarello, Phys. Rev. Lett. 110, 095505, 2013), whose permittivity is the slab's own answer to a field in r²SCAN. With a hole the bands' fillings are held, with few or no empty bands, so VASP's warnings of too few bands and of their order are expected. The energy is minimised until a step gains under 3 meV, or for at most 16 steps (twice, if those still gain over 30), in PBEsol from the ground state's orbitals, and then in each other functional from the last one's. That aims at the state which grows out of the ground state, though where the hole pulls an empty level down, electrons can drift into it. HSE06 took one point of that mesh, plus r²SCAN's change from there to the whole mesh. Charges are Bader's, from critic2, and count the hole's own. They're only a rough guide to a shift, since a hole makes its atom's basin swell, and the border between two atoms of one element moves easily. So a species' gain of Bader electrons overstates what the hole draws from the slab, most of all where its atom is bonded to the surface. A bond here is a distance within about 0.4 Å of the sum of two covalent radii.", "scale": "The calculation gives only differences, so each functional is made to match one measured line of each element, which no shift depends on: O 1s at 539.9 eV in H2O gas (as given by Ozaki et al., 2016); Ga 2p3/2 at 1116.4 eV from the Fermi level in gallium (as given by the X-Ray Data Booklet), with HSE06 made to match r²SCAN on GaMe3 gas instead; As 3d5/2 at 41.7 eV from the Fermi level in arsenic (as given by the X-Ray Data Booklet), with HSE06 made to match r²SCAN on AsH3 gas instead; In 3d5/2 at 443.9 eV from the Fermi level in indium (as given by the X-Ray Data Booklet), with HSE06 made to match r²SCAN on InMe3 gas instead. ", "known_errors": "Our lab check was on bare and ended faces of Si, Ge, diamond and SiC, small organic molecules on Si and Ge, and bare III–V faces. r²SCAN missed 31 measured shifts between two lines of one element in one sample by 0.12 eV on average, or 25% of their mean size (HSE06 by 0.12 eV and PBEsol by 0.14 eV), and by 0.6 at most, and had the right sign in 24 of the 25 of 0.2 eV or more. It missed 6 distances between lines of unlike elements by 0.17 eV on average, or 0.06% (HSE06 by 0.16 eV and PBEsol by 0.24 eV), and by 0.3 at most. In a change of those from one species or surface to another it missed by 0.23 eV, or 25% of the changes' mean size. That met our own marks. It had no case like this one, with such a species on this sort of substrate, so these values' errors may be larger. The scale of Ga, As and In is set in a metallic crystal, and carries over to other materials less well. On such scales r²SCAN's binding energies of gases were off from measurements by -0.1 to +0.1 eV for Sn, -1.2 to -0.3 eV for Ti, -1.1 to -0.3 eV for Cr, +0.3 to +0.4 eV for Fe and +0.2 to +0.9 eV for Co (at most 0.3%), and no other element was tested. A distance between such a line and another element's has that error too, and shifts between like compounds should be surer. On the molecules by which we chose the PAW files, r²SCAN's shifts differed on average from those of all-electron PySCF, whose whole core relaxes, by 0.03 eV for O (2%; 8 molecules; 0.05 eV in the final-state part alone), 0.04 eV for Ga (2%; 4 molecules; 0.29 eV in the final-state part alone), 0.07 eV for As (3%; 3 molecules; 0.03 eV in the final-state part alone) and 0.04 eV for In (2%; 3 molecules; 0.08 eV in the final-state part alone). In tests on a few insulators and semiconductors, a line moved by 0.03 eV on average and 0.16 at most with the holes twice as far apart, at the same coverage (21 holes, in PBEsol); by 0.03 eV on average and 0.10 at most with a thicker slab (9 holes, in PBEsol); by 0.01 eV on average and 0.08 at most with a finer k-mesh (15 holes, in PBEsol); by 0.03 eV on average and 0.13 at most with a cutoff of 600 eV and exact projectors (9 holes, in r²SCAN). Between our thin slabs of one compound, the distance of the substrate's own lines from each other varies by up to about 0.4 eV (0.7 in SrTiO₃). No shift of a surface species from a free molecule was checked against measurements, and such a one also has the error of the face's vacuum level. The lines are for this coverage, and include the field of the species in the other cells. In three PBEsol tests outside metals, a quarter of the coverage moved a line by 0.14 to 0.37 eV, or 14 to 27% of the species' change to the vacuum level. A line also depends on its structure: bonds 0.02 Å shorter moved one molecule's Hf 4f by 0.22 eV.", "substrate": {"about": "Its own lines are of a hole on one atom near the clean slab's middle, which is only 4 Å under its outermost atoms, moved by their initial-state shifts to the mean of that element's atoms there.", "binding_energy_eV": {"In 3d5/2": {"r²SCAN": 449.01, "HSE06": 448.97, "PBEsol": 448.91}, "Ga 2p3/2": {"r²SCAN": 1121.79, "HSE06": 1121.81, "PBEsol": 1121.62}, "As 3d5/2": {"r²SCAN": 45.48, "HSE06": 45.52, "PBEsol": 45.56}}, "electronic_permittivity_in_the_slab's_middle_in_r²SCAN": 12.4, "change_of_the_vacuum_level_from_the_clean_face's_in_r²SCAN_eV": -0.1}, "lines": [{"line": "O 1s", "atom": "O1", "which_is": "O in H2O, bonded to 2 H, and to Ga of the surface", "atoms_like_it_with_itself": 1, "bond_lengths_ang": {"H": [0.97, 0.98], "surface Ga": [2.14]}, "height_over_the_clean_face's_outermost_heavy_atom_ang": 0.9, "binding_energy_eV": {"r²SCAN": 538.5, "HSE06": 538.49, "PBEsol": 538.32}, "shifts": [{"from": "free H2O's O bonded to 2 H", "eV": {"r²SCAN": -1.4, "HSE06": -1.41, "PBEsol": -1.58}, "initial-state_part_in_r²SCAN_eV": 2.08, "final-state_part_in_r²SCAN_eV": -3.48}], "in_r²SCAN": {"bader_charge_without_and_with_the_hole_e": [-1.34, -1.09], "species'_gain_of_bader_electrons_with_the_hole": 0.36, "correction_for_the_hole's_images_already_included_eV": 2.04}}, {"line": "Ga 2p3/2", "atom": "Ga2", "which_is": "surface Ga bonded to 3 As, and to O of the species", "atoms_like_it_with_itself": 1, "bond_lengths_ang": {"As": [2.45, 2.46, 2.46], "species O": [2.14]}, "height_over_the_clean_face's_outermost_heavy_atom_ang": -0.6, "binding_energy_eV": {"r²SCAN": 1121.96, "HSE06": 1121.99, "PBEsol": 1121.78}, "shifts": [{"from": "the substrate's own line", "eV": {"r²SCAN": 0.17, "HSE06": 0.18, "PBEsol": 0.16}, "initial-state_part_in_r²SCAN_eV": -0.15, "final-state_part_in_r²SCAN_eV": 0.32}], "in_r²SCAN": {"bader_charge_without_and_with_the_hole_e": [0.83, 0.78], "correction_for_the_hole's_images_already_included_eV": 1.93}}], "agreement_of_the_functionals": {"shifts_whose_sign_they_agree_on": 2, "shifts_whose_sign_they_disagree_on": 0, "their_mean_span": "0.10 eV, or 13% of the shifts' mean size"}, "clean_face's_top_atoms'_binding_energies_in_r²SCAN_eV": ["Ga bonded to 3 As, 0.8 Å deep: 1121.99"], "structure": {"about": "In Å, with z along the outward normal. The atoms with lines are numbered, and the rest of the species and the slab's nearest atoms follow.", "cell_ang": [[10.16, 0.0, 0.0], [-0.061, 14.347, 0.0], [0.0, 0.0, 20.0]], "atoms": ["O1 0.00 0.00 0.00", "Ga2 0.75 1.26 -1.56", "H -0.97 0.04 0.02", "H 0.18 -0.95 -0.19", "As -0.19 -0.12 -3.35", "As 3.16 1.43 -1.08", "As -0.16 3.45 -0.90", "As -0.15 -3.33 -1.16", "As -3.46 -1.26 -0.95", "Ga 0.60 -2.45 -3.35"]}, "run_times": ["the ground state of a slab in VASP, in PBEsol and then r²SCAN, with its answer to a field (63 atoms): 981 s on 16 vCPUs (AMD EPYC).", "the ground state of a slab in VASP, in PBEsol and then r²SCAN and then HSE06 (63 atoms): 1,104 s on 16 vCPUs (AMD EPYC).", "a core hole of a slab in VASP, in PBEsol and then r²SCAN, 2 runs (63 atoms): 280 to 411 s each on 16 vCPUs (AMD EPYC).", "a core hole of a slab in VASP, in PBEsol and then r²SCAN and then HSE06, 2 runs (63 atoms): 719 to 739 s each on 16 vCPUs (AMD EPYC)."]}